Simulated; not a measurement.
{"film": "NiSi", "face": "NiSi(111)", "precursor": "Ni(acac)2", "co_reactants": ["SiH2Cl2"], "abbreviations": {"Hacac": "acetylacetone (enol), C5H8O2", "acac": "acetylacetonate, C5H7O2"}, "about": "A calculated cycle of thermal atomic layer deposition (ALD), in growth on one face of the film itself, so it says nothing of nucleation on another material. Its values are calculated, and use a measurement only where they say so. The precursor and the process may never have been tried, and volatility wasn't calculated. * marks an adsorbed species, (g) a gas and (s) a solid. Formulas show which atoms are joined, and no multiple bonds.", "caveat": "In rev-vdW-DF2's tests of this slab with Cl, CO and an adatom, a finer k-mesh than the energies' moved an energy of adsorption by up to 0.01 eV (0.8%), a wider cell (where the site was the same) by 0.009 eV (0.7%), and more held layers by 0.03 eV (2.3%), where the percentages are of those energies' mean size.", "series": ["Thermal ALD on NiSi(111) with SiH2Cl2, in which the metal's precursor changes", "Thermal ALD on NiSi(111) from Ni(acac)2, in which the co-reactant changes", "Thermal ALD from Ni(acac)2 and SiH2Cl2, in which the film or its face changes"], "conditions": "Ni(acac)2 at 10 Pa for 2 s, then SiH2Cl2 at 100 Pa for 10 s, each followed by 5 s in vacuum.", "method": {"slab": "The slab was cut from the crystal at rev-vdW-DF2's lattice (a = 5.156, b = 3.364, c = 5.600 Å), and is 8.2 Å thick, with its lowest 57% of atoms held and Ni and Si outermost. In rev-vdW-DF2 it had the lowest surface energy, by only 1 to 3%, of 39 endings of 9 low-index faces that aren't polar, each in its smallest cell, at chemical potentials midway between those of the film's equilibria with its two neighbouring solids.", "dft": "Plane-wave PAW DFT in our DFT code. Each adsorbed fragment and each step was calculated alone on a slab about 11 to 14 Å wide. Learned potentials proposed poses and paths, and rev-vdW-DF2 gave the structures and the adsorbates' harmonic vibrations. r²SCAN+rVV10, optB88-vdW and RPBE are single points on those. optB88-vdW is close kin to rev-vdW-DF2, so their agreement shows little. RPBE has no dispersion, and can leave a molecule unbound on those structures, which acts as a false barrier to its landing, so its kinetics means little for bulky precursors.", "network": "The steps were listed by rule: the loss of each ligand, the scissions of small fragments, chosen transfers of H and of ligands, and the ways to volatile products. A step outside that list may be faster. A metal complex or silane that any of our cycles doses is taken only in the pose in which it lands, even where a step makes it on the face. Some have a form that is lower by 0.2 to about 2 eV, so such a step can be far too slow. A larger ligand breaks down only by the one or two routes that a rough search with the learned potential PET-MAD found easiest, and takes H in one order. That choice matters: for one Ru precursor, adding other cycles' carbon fragments cut the growth 7 to 600 times, and the precursor's own deposition thousands of times.", "rates": "Harmonic transition-state theory, on the adsorbates' own modes less a saddle's lowest, with those under 50 cm⁻¹ raised to that, and ideal gases with their full entropy. There's no tunnelling, and equivalent paths count once. Diffusion and a molecule's landing in its adsorbed state are assumed to have no barrier. An atom joins or leaves a solid, with no barrier, as a bare adatom. On a flat face a lone one usually lies well above the solid, so the last ligand may leave more easily at a real step or island. A metal atom can also do so with one of the face's O, as at a kink, and in a further run with one halogen. Either can give etching, which may or may not be real. Where DFT's layers of a compound film's own elements, or of Al or Zn, gather into islands, atoms also pass straight between those and the solids, which can speed etching as well as growth, though a step's values are a lone adatom's. Other atoms first have to leave theirs.", "simulation": "Our own mean-field rate equations, with 15 sites a nm² and nothing fitted to measurements, ran from the clean face for up to 100 cycles. Residues can go on building up for thousands, so even a growth that isn't marked as still changing may later fall, or stop. By-products never return, one with a metal, Si or B but no C or H leaves no faster than its vapour pressure in that functional allows (where it isn't also a reactant, and the calculated solids and 100 Pa of O2 can make it up; RPBE's is often many powers of ten above the others', and can give false etching), and the face keeps its structure. In a cycle, residues stay on top and block the face, and a solid that their chemical potentials favour is only noted. The precursor was also run by itself, on the steps that all its cycles on this face share, and once more with its metal's carbides, nitrides, oxides and phosphides free to grow and one atomic layer of the film within reach. Any carbon of its own can also become graphite, with no barrier, in a third such run, and in no other. In those three its own O, and its N except on a nitride, are crowded as its other fragments are. No other solid has a surface of its own, so the model can miss the growth of an oxide that ends a real window. The cycles ended sooner only where they repeated exactly, or were very slow to integrate. Any others are marked as still changing if their deposit varied by over 5% plus 0.005 atoms a nm² in the last 30, unless they swing. A swing's mean can depend on the time steps. The metal and each calculated compound of the film's two elements can grow, with no barrier to nucleation or to mixing, though a bare metal atom reaches a compound only through its pure solid, and one atomic layer of the earlier film can react in each cycle, or in the whole of a reactant's run by itself. Many windows rest on that depth. Si or B that nothing takes up stays adsorbed, so its dose limits itself by assumption. Bare foreign adatoms that are under 1e-20 a site name no solid, unless the face also holds islands of them, or bare carbon chains.", "crowding": "A fragment's binding weakens as in DFT's layers of it, or of one with the same two or more atoms other than H, and steeply beyond the densest, which a small cell can make too sharp for a large ligand. Any other, and NH3, is raised by the layer's spreading pressure times its van der Waals footprint, and if it's volatile by at most its binding. Any attraction in DFT's layers is left out, unless single atoms gather into islands. A gas with a calculated vapour pressure counts as volatile above 1e-4 Pa, a sharp switch that can itself start or stop the growth. Only this cycle's own layers lend their curves, so another cycle on this face may crowd the same fragment differently. A molecule that may lie on top of the layer takes almost no room, so one that evaporates slowly can pile up past a layer. A metal complex's saddle is raised as its reactants are, and any other by the mean of its two sides. There are no hydrogen bonds between unlike species, so NH3 and H2O are hindered too much. In 5678 of our rev-vdW-DF2 calculations of a fragment or a saddle in a layer of another, made after this rule was chosen, the mean rise was 0.52 eV, and 0.80 eV by this rule, whose mean error was 0.50 eV (77% of the rises' mean size). 40% of those layers were of O, CO, Cl or F, and 75% on pure metals. A full layer can jam, since a step's products need their whole size in it, which can give a false lack of growth. Growth can be very sensitive to those sizes: making one residue 7% smaller cut one cycle's a hundredfold, and giving fragments that differ only in H their own sizes, in place of one, moved some onsets by over 200 K, in several functionals alike. The model also assumes that H crowds only H, that bare metal atoms crowd only each other, that a co-reactant's own O, N, halogen, Si, B, Al or Zn species crowd only each other (but for O beside a halide or oxide precursor), and that all the rest crowd each other. In DFT's layers those groups do crowd each other. The assumption stands in for a real layer's defects and for reactions on top of it, so the groups' amounts can add up to more than a real face holds. One further run has a single group. Where a layer was calculated in two cells, and its lone fragment binds more strongly in the wider one than in the narrower, that gain is left out, as is any smaller repulsion."}, "checks_against_measurements": ["This model missed our pass mark against published processes (70% of each outcome right, and temperatures within 50 K, better than guessing their median and 75% in order). So did an earlier version, whose cases guided its changes. It ran at its own doses, on flat faces, and is fitted to no case, but wasn't built blind to any. Growth counted, self-limited or not, at any temperature that the paper tried, unless one foreign solid stayed favoured. The figures are rev-vdW-DF2's. Its new cases are too few for a pass. Of 6 processes that grew the metal, it grew it in 3, but all of those are just old cases with one more dose. In 6 that grew an oxide or a nitride, it grew no metal, but nothing else either. For 7 precursors, its temperatures of decomposition were a mean 219 K from the published ones (42% of the absolute temperature; +162 K with its sign), or 120 K (23%; +40 K) if their carbon can become graphite, against 85 K for guessing their median. Many of the published ones are only upper bounds, and one is disputed. On the old cases, which are no test of the changes, it grew the metal in 19 of the 24 that did (RPBE in 4, and rev-vdW-DF2 in 2 if every adsorbate crowds every other), and wrongly in 3 of the 11 that didn't. It was off by 78 K (16%; +58 K) in 18 lowest reported temperatures of growth, against 47 K for guessing, and by 267 K (50%; +255 K) in 8 of decomposition, or 126 K (24%; +37 K) with graphite, against 86 K. Temperatures outside 50 to 650 °C count as those ends, and without graphite 9 of the 15 precursors didn't decompose below 650 °C. Most of the processes that grew the metal burn the ligands of Ru, Rh or Ir, and none confirms the model's growth from a chloride, or of a silicide or an aluminide.", "Against the tabulated enthalpies of 26 whole reactions of 12 precursors (halides, carbonyls and RuO₄), for each molecule of precursor, the mean absolute error was 1.57 eV (47% of the mean size) in rev-vdW-DF2, 1.59 (47%) in r²SCAN+rVV10, 1.94 (57%) in optB88-vdW and 1.76 (52%) in RPBE. Every one was too far uphill in every method, so the methods' spread doesn't show this error. VASP repeated three of them in all but RPBE, and was a further 0.05 to 0.36 eV uphill (2% to 13% of the error). In rev-vdW-DF2, 93 differences between them of over 0.3 eV (5.1 on average) were 15% off, and 95% had the right sign. So rev-vdW-DF2 missed our pass mark (0.5 eV and 15%). For 3 that burn two precursors' ligands, the mean absolute error was 5.53 eV (8.9% of the mean size) in rev-vdW-DF2, 4.46 (7.1%) in r²SCAN+rVV10, 5.67 (9.1%) in optB88-vdW and 4.88 (7.8%) in RPBE. So rev-vdW-DF2 missed our pass mark (the same).", "Against 15 barriers of small molecules on Ru, Rh, Ir and NiAl, derived from measurements (three are those of functionals that match molecular beams, one of them RPBE), the mean absolute error was 0.41 eV (46% of the mean size) in rev-vdW-DF2, 0.50 (55%) in r²SCAN+rVV10, 0.35 (39%) in optB88-vdW and 0.16 (18%) in RPBE. On average rev-vdW-DF2 put the 7 from the gas 0.56 eV (77%) too low, the 5 splittings on the surface 0.29 eV (31%) too low and the 3 recombinations 0.28 eV (22%) too high. In rev-vdW-DF2, 29 differences between them of over 0.2 eV (0.87 on average) were 58% off, and 86% had the right sign. So rev-vdW-DF2 missed our pass mark (0.2 eV and 25%, with differences under 50% off and 85% right in sign). RPBE met it. Trends between faces are barely tested. No measured case had a halogen, a precursor or a large ligand, or was on Mo or a silicide.", "Against 9 binding energies of H, O and small molecules on Ru, Rh and Ir, derived from measurements, the mean absolute error was 0.33 eV (29% of the mean size) in rev-vdW-DF2, 0.49 (43%) in r²SCAN+rVV10, 0.33 (29%) in optB88-vdW and 0.29 (25%) in RPBE. In rev-vdW-DF2, all of them were too strong. RPBE's error is mostly that of NH₃ and two alkanes, which it binds too weakly or not at all. In rev-vdW-DF2, 7 differences between them of over 0.2 eV (0.61 on average) were 25% off, and 100% had the right sign. So rev-vdW-DF2 missed our pass mark (0.2 eV and 25%, with differences under 50% off and 85% right in sign). Trends between faces are barely tested. No measured case had a halogen, a precursor or a large ligand, or was on Mo or a compound."], "this_network": {"fragments": 93, "steps": {"with a saddle": 129, "with no saddle on their lowest proposed path": 1, "with an estimated top": 2, "dropped, since a fragment of theirs falls apart by itself": 1}, "layers": 17}, "how_steps_are_given": "Each functional's list is the reaction energy and the barrier (electronic, in eV), and log10 of the rate constant per second at 200, 300 and 400 °C. All are for the bare face, and count from reactants that lie apart, so crowding changes them. A rate is the constant times each reactant's coverage, and a landing's is for one site at its dose's pressure. The bonds and the prefactor are rev-vdW-DF2's, and the prefactor goes with the electronic barrier at 300 °C. The lists of fastest steps rank only scissions, chosen transfers and desorption, and not additions or most other reverse steps, which may be faster.", "cycle": {"simulation": "rev-vdW-DF2's at 475 °C", "outcome": "self-limited growth, with solid C favoured", "its last cycle's balance for each Ni atom, to two figures, without traces but with side reactions, which an endless supply of gas can make huge": "Ni(acac)2(g) + 160 SiH2Cl2(g) → 0.011 Ni3Si2(s) + 0.96 NiSi(s) + 0.29 CH3CCH(g) + 160 SiCl2(g) + 2.5 C2H2(g) + 4 CO(g) + 170 H2(g) + 2 HCl(g)", "route": "One closed route along that cycle's net flows, for one unit of NiSi. Others run beside it, so its net reaction needn't be the balance.", "net": {"reaction": "Ni(acac)2(g) + SiH2Cl2(g) → NiSi(s) + 3 C2H2(g) + 4 CO(g) + 4 H2(g) + 2 HCl(g)", "electronic energy, and free energy at 200, 300 and 400 °C with each gas at 1 bar, in eV": {"rev-vdW-DF2": [13.75, 4.7, 3.12, 1.52], "r²SCAN+rVV10": [15.11, 6.07, 4.48, 2.89], "optB88-vdW": [13.64, 4.6, 3.01, 1.42], "RPBE": [12.12, 3.07, 1.48, -0.11]}, "agreement": "The functionals agree on the sign at 300 °C, where they differ by up to 3.00 eV, or 99% of its mean size.", "by_other_methods": {"about": "Enthalpy at 298 K, partly from measurement. The gases and the solid's free atoms are in each method, in Gaussians, with rev-vdW-DF2's vibrations. The atoms condense by their elements' measured enthalpies of sublimation (CRC Handbook, 2000), and a compound forms from its elements in rev-vdW-DF2. It has no spin–orbit coupling, whose lowering of a heavy atom would put deposition further downhill. No rate or simulation uses it. Against the tabulated enthalpies of 12 reductions of gaseous halides and oxides by H₂, the mean absolute error was 0.46 eV (20% of the mean size) in ωB97M-V, 0.55 (23%) in ωB97M(2) and 0.35 (15%) in CCSD(T). So ωB97M-V missed our pass mark (0.5 eV and 15%). On the 26 reactions by which the slabs' methods were checked, the mean absolute error was 0.72 eV (21% of the mean size) in ωB97M-V, 0.85 (25%) in ωB97M(2) and 0.32 (9.4%) in CCSD(T). On the 3 that burn ligands, the mean absolute error was 1.68 eV (2.7% of the mean size) in ωB97M-V, 1.68 (2.7%) in ωB97M(2) and 0.32 (2.1%) in CCSD(T) (on the 1 that gave a value). No scored case had Rh or Ir. The double hybrid ωB97M(2) can break down on Ni and Co complexes: it gives 4.0 eV for Ni(CO)4 → Ni + 4 CO, over twice CCSD(T)'s 1.9. No scored case had Co.", "enthalpy_at_25_°C_eV": {"CCSD(T)": 10.5, "ωB97M-V": 10.93, "ωB97M(2)": 11.28}}}, "doses": [{"dose": "Ni(acac)2", "sum": "Ni(acac)2(g) + 3 C2* + 2/3 Si* → 1/3 Ni3Si2(s) + 2 CH2CCC* + 2 CHCCH* + 2 CO(g) + 3 H2(g) + 2 O*", "steps": [{"step": "Ni(acac)2(g) → Ni(acac)2*", "rev-vdW-DF2": [-2.47, 0.0, 3.7, 3.7, 3.6], "r²SCAN+rVV10": [-2.86, 0.0, 3.7, 3.7, 3.6], "optB88-vdW": [-2.65, 0.0, 3.7, 3.7, 3.6], "RPBE": [-0.01, 0.0, -3.5, -3.4, -3.3]}, {"step": "Ni(acac)2* → Ni(acac)* + acac*", "note": "Its top is the highest of several saddles.", "rev-vdW-DF2": [-2.69, 0.05, 11.9, 12.0, 12.0], "r²SCAN+rVV10": [-2.8, 0.0, 13.0, 13.1, 13.1], "optB88-vdW": [-2.44, 0.07, 11.7, 11.8, 11.9], "RPBE": [-2.45, 0.22, 10.1, 10.5, 10.8], "bonds_at_the_saddle": "Ni–O 1.95 Å", "log10_prefactor": 12.4}, {"step": "Ni(acac)* → Ni* + acac*", "note": "Its lowest proposed path had no saddle. Any further barrier is the height of a pose on that path over the lowest one.", "rev-vdW-DF2": [-0.37, 0.15, 11.6, 11.9, 12.2], "r²SCAN+rVV10": [-0.41, 0.16, 11.5, 11.9, 12.2], "optB88-vdW": [-0.39, 0.12, 11.9, 12.2, 12.5], "RPBE": [-0.25, 0.08, 12.4, 12.6, 12.8], "log10_prefactor": 13.3}, {"step": "acac* → CH3C(CH)O* + CH3CO*", "times": "2", "rev-vdW-DF2": [-0.45, 0.75, 5.6, 6.9, 7.9], "r²SCAN+rVV10": [-0.6, 0.79, 5.2, 6.6, 7.6], "optB88-vdW": [-0.43, 0.69, 6.3, 7.5, 8.4], "RPBE": [-0.65, 0.6, 7.2, 8.3, 9.0], "bonds_at_the_saddle": "C–C 2.30 Å", "log10_prefactor": 13.6}, {"step": "CH3C(CH)O* → CH3CCH* + O*", "times": "2", "rev-vdW-DF2": [-0.78, 1.05, 1.4, 3.2, 4.6], "r²SCAN+rVV10": [-0.9, 1.19, -0.2, 2.0, 3.5], "optB88-vdW": [-0.8, 1.04, 1.4, 3.3, 4.6], "RPBE": [-0.68, 1.28, -1.1, 1.2, 2.8], "bonds_at_the_saddle": "C–O 1.81 Å", "log10_prefactor": 12.5}, {"step": "CH3CCH* → CH2CCH* + H*", "times": "2", "rev-vdW-DF2": [0.01, 1.2, 1.1, 3.1, 4.5], "r²SCAN+rVV10": [-0.07, 1.2, 1.1, 3.1, 4.5], "optB88-vdW": [0.02, 1.3, 0.1, 2.2, 3.8], "RPBE": [0.16, 1.39, -0.9, 1.4, 3.1], "bonds_at_the_saddle": "C–H 1.62 Å", "log10_prefactor": 13.6}, {"step": "CH2CCH* → CHCCH* + H*", "times": "2", "rev-vdW-DF2": [-0.11, 1.24, 1.3, 3.3, 4.7], "r²SCAN+rVV10": [-0.23, 1.22, 1.5, 3.5, 4.9], "optB88-vdW": [-0.09, 1.28, 0.8, 2.9, 4.4], "RPBE": [0.05, 1.37, -0.1, 2.2, 3.8], "bonds_at_the_saddle": "C–H 1.67 Å", "log10_prefactor": 14.2}, {"step": "CH3CO* → CH3C* + O*", "times": "2", "rev-vdW-DF2": [-0.76, 0.59, 7.1, 8.1, 8.9], "r²SCAN+rVV10": [-0.85, 0.6, 6.9, 8.0, 8.7], "optB88-vdW": [-0.78, 0.57, 7.3, 8.3, 9.0], "RPBE": [-0.65, 0.79, 5.0, 6.4, 7.4], "bonds_at_the_saddle": "C–O 1.98 Å", "log10_prefactor": 13.3}, {"step": "CH3C* → CH2C* + H*", "times": "2", "rev-vdW-DF2": [-0.26, 0.89, 4.4, 5.8, 6.8], "r²SCAN+rVV10": [-0.45, 0.83, 5.0, 6.3, 7.2], "optB88-vdW": [-0.26, 0.9, 4.2, 5.6, 6.7], "RPBE": [-0.15, 1.04, 2.7, 4.4, 5.6], "bonds_at_the_saddle": "C–H 1.59 Å", "log10_prefactor": 13.6}, {"step": "CH2C* + C2* → CH2CCC*", "times": "2", "rev-vdW-DF2": [-0.51, 1.52, -1.8, 1.0, 3.0], "r²SCAN+rVV10": [-0.47, 1.78, -4.6, -1.3, 1.1], "optB88-vdW": [-0.49, 1.48, -1.4, 1.3, 3.3], "RPBE": [-0.43, 1.36, -0.1, 2.4, 4.2], "bonds_at_the_saddle": "C–C 2.08 Å", "log10_prefactor": 14.4}, {"step": "C2* → 2 C*", "rev-vdW-DF2": [0.35, 1.96, -7.2, -3.6, -1.1], "r²SCAN+rVV10": [0.06, 2.13, -9.0, -5.1, -2.3], "optB88-vdW": [0.35, 1.92, -6.8, -3.3, -0.8], "RPBE": [0.31, 1.99, -7.5, -3.8, -1.3], "bonds_at_the_saddle": "C–C 2.45 Å", "log10_prefactor": 13.6}, {"step": "C* + O* → CO*", "times": "2", "rev-vdW-DF2": [1.06, 2.01, -8.1, -4.3, -1.7], "r²SCAN+rVV10": [1.48, 2.35, -11.7, -7.3, -4.3], "optB88-vdW": [1.08, 2.03, -8.2, -4.5, -1.8], "RPBE": [0.68, 2.07, -8.6, -4.8, -2.1], "bonds_at_the_saddle": "C–O 2.00 Å", "log10_prefactor": 13.4}, {"step": "CO* → CO(g)", "times": "2", "rev-vdW-DF2": [1.01, 1.01, 5.8, 7.6, 8.7], "r²SCAN+rVV10": [1.08, 1.08, 5.2, 7.0, 8.3], "optB88-vdW": [0.98, 0.98, 6.2, 7.8, 9.0], "RPBE": [0.68, 0.68, 9.4, 10.5, 11.2], "log10_prefactor": 16.5}, {"step": "2 H* → H2*", "times": "3", "rev-vdW-DF2": [1.15, 1.33, -0.4, 2.0, 3.7], "r²SCAN+rVV10": [1.43, 1.52, -2.3, 0.4, 2.3], "optB88-vdW": [1.15, 1.39, -1.0, 1.5, 3.2], "RPBE": [1.08, 1.35, -0.6, 1.8, 3.5], "bonds_at_the_saddle": "H–H 0.88 Å", "log10_prefactor": 13.7}, {"step": "H2* → H2(g)", "times": "3", "rev-vdW-DF2": [0.07, 0.07, 10.9, 10.9, 10.8], "r²SCAN+rVV10": [0.06, 0.06, 11.0, 11.0, 10.9], "optB88-vdW": [0.08, 0.08, 10.7, 10.7, 10.7], "RPBE": [-0.02, 0.0, 11.8, 11.6, 11.4], "log10_prefactor": 11.5}, {"step": "Ni* → Ni(s)", "reaction_energy_eV": {"rev-vdW-DF2": 0.51, "r²SCAN+rVV10": 0.51, "optB88-vdW": 0.49, "RPBE": 0.59}}, {"step": "Ni(s) + Si* → NiSi(s)", "reaction_energy_eV": {"rev-vdW-DF2": -0.52, "r²SCAN+rVV10": -0.36, "optB88-vdW": -0.51, "RPBE": -0.45}}, {"step": "3 NiSi(s) → Ni3Si2(s) + Si*", "times": "1/3", "reaction_energy_eV": {"rev-vdW-DF2": -0.04, "r²SCAN+rVV10": -0.26, "optB88-vdW": 0.04, "RPBE": -0.13}}]}, {"dose": "SiH2Cl2", "sum": "1/3 Ni3Si2(s) + SiH2Cl2(g) + 2 CH2CCC* + 2 CHCCH* + 2 O* → NiSi(s) + 3 C2H2(g) + 2 CO(g) + H2(g) + 2 HCl(g) + 3 C2* + 2/3 Si*", "steps": [{"step": "SiH2Cl2(g) → SiH2Cl2*", "rev-vdW-DF2": [-0.4, 0.0, 4.9, 4.9, 4.8], "r²SCAN+rVV10": [-0.42, 0.0, 4.9, 4.9, 4.8], "optB88-vdW": [-0.49, 0.0, 4.9, 4.9, 4.8], "RPBE": [0.21, 0.21, -0.5, 0.1, 0.6]}, {"step": "CH2CCC* → CH2C* + C2*", "times": "2", "rev-vdW-DF2": [0.51, 2.04, -6.9, -3.2, -0.6], "r²SCAN+rVV10": [0.47, 2.25, -9.1, -5.0, -2.1], "optB88-vdW": [0.49, 1.97, -6.1, -2.6, 0.0], "RPBE": [0.43, 1.79, -4.2, -1.0, 1.3], "bonds_at_the_saddle": "C–C 2.08 Å", "log10_prefactor": 14.8}, {"step": "SiH2Cl2* → SiHCl2* + H*", "rev-vdW-DF2": [-1.27, 0.18, 9.8, 10.1, 10.3], "r²SCAN+rVV10": [-1.47, 0.16, 10.0, 10.3, 10.5], "optB88-vdW": [-1.24, 0.27, 8.9, 9.4, 9.7], "RPBE": [-1.21, 0.28, 8.8, 9.3, 9.6], "bonds_at_the_saddle": "Si–H 1.56 Å", "log10_prefactor": 11.7}, {"step": "SiHCl2* → SiHCl* + Cl*", "rev-vdW-DF2": [-0.56, 0.27, 9.9, 10.4, 10.8], "r²SCAN+rVV10": [-0.65, 0.27, 10.0, 10.4, 10.8], "optB88-vdW": [-0.51, 0.35, 9.2, 9.8, 10.2], "RPBE": [-0.53, 0.44, 8.2, 9.0, 9.6], "bonds_at_the_saddle": "Si–Cl 2.90 Å", "log10_prefactor": 12.8}, {"step": "CHCCH* → CHC* + CH*", "times": "2", "rev-vdW-DF2": [0.71, 1.85, -6.0, -2.7, -0.3], "r²SCAN+rVV10": [0.72, 1.88, -6.3, -2.9, -0.5], "optB88-vdW": [0.69, 1.88, -6.3, -2.9, -0.5], "RPBE": [0.68, 2.02, -7.8, -4.1, -1.5], "bonds_at_the_saddle": "C–C 2.10 Å", "log10_prefactor": 13.6}, {"step": "SiHCl* → SiCl* + H*", "rev-vdW-DF2": [-0.83, 0.28, 9.7, 10.2, 10.5], "r²SCAN+rVV10": [-1.05, 0.26, 9.9, 10.3, 10.7], "optB88-vdW": [-0.73, 0.32, 9.2, 9.8, 10.2], "RPBE": [-0.76, 0.37, 8.7, 9.4, 9.8], "bonds_at_the_saddle": "Si–H 1.50 Å", "log10_prefactor": 12.6}, {"step": "CH2C* → CHC* + H*", "times": "2", "rev-vdW-DF2": [0.51, 1.58, -1.6, 1.1, 3.0], "r²SCAN+rVV10": [0.53, 1.68, -2.6, 0.2, 2.2], "optB88-vdW": [0.51, 1.59, -1.7, 1.0, 2.9], "RPBE": [0.53, 1.65, -2.3, 0.5, 2.4], "bonds_at_the_saddle": "C–H 1.90 Å", "log10_prefactor": 15.0}, {"step": "CHC* → C2* + H*", "rev-vdW-DF2": [-0.03, 0.98, 4.4, 6.0, 7.2], "r²SCAN+rVV10": [-0.16, 0.91, 5.1, 6.6, 7.7], "optB88-vdW": [-0.06, 1.01, 4.1, 5.7, 6.9], "RPBE": [0.04, 1.13, 2.8, 4.7, 6.0], "bonds_at_the_saddle": "C–H 1.85 Å", "log10_prefactor": 14.6}, {"step": "CH* → C* + H*", "times": "2", "rev-vdW-DF2": [0.42, 1.76, -4.0, -1.0, 1.2], "r²SCAN+rVV10": [0.24, 1.87, -5.2, -1.9, 0.4], "optB88-vdW": [0.39, 1.78, -4.2, -1.2, 1.0], "RPBE": [0.43, 1.78, -4.2, -1.2, 1.0], "bonds_at_the_saddle": "C–H 1.73 Å", "log10_prefactor": 14.5}, {"step": "SiCl* + H* → HCl* + Si*", "rev-vdW-DF2": [1.51, 1.69, -4.2, -1.2, 0.9], "r²SCAN+rVV10": [1.72, 1.91, -6.5, -3.1, -0.7], "optB88-vdW": [1.55, 1.77, -5.1, -1.9, 0.3], "RPBE": [1.5, 1.76, -4.9, -1.8, 0.4], "bonds_at_the_saddle": "Si–Cl 2.73 Å, Cl–H 1.48 Å", "log10_prefactor": 13.7}, {"step": "Ni3Si2(s) + Si* → 3 NiSi(s)", "times": "1/3", "reaction_energy_eV": {"rev-vdW-DF2": 0.04, "r²SCAN+rVV10": 0.26, "optB88-vdW": -0.04, "RPBE": 0.13}}, {"step": "CHC* + H* → C2H2*", "times": "3", "rev-vdW-DF2": [-0.7, 1.15, 1.6, 3.6, 5.1], "r²SCAN+rVV10": [-0.73, 1.25, 0.6, 2.8, 4.4], "optB88-vdW": [-0.7, 1.21, 1.0, 3.2, 4.7], "RPBE": [-0.82, 1.25, 0.6, 2.8, 4.3], "bonds_at_the_saddle": "C–H 1.88 Å", "log10_prefactor": 13.8}, {"step": "C2H2* → C2H2(g)", "times": "3", "rev-vdW-DF2": [2.81, 2.81, -11.8, -6.8, -3.2], "r²SCAN+rVV10": [3.17, 3.17, -15.7, -9.9, -5.9], "optB88-vdW": [2.72, 2.72, -10.8, -5.9, -2.5], "RPBE": [2.24, 2.24, -5.7, -1.7, 1.1], "log10_prefactor": 18.0}, {"step": "Cl* + H* → HCl*", "rev-vdW-DF2": [1.89, 1.94, -7.1, -3.6, -1.1], "r²SCAN+rVV10": [2.16, 2.17, -9.5, -5.6, -2.8], "optB88-vdW": [1.92, 2.02, -7.9, -4.3, -1.7], "RPBE": [1.82, 1.96, -7.3, -3.7, -1.2], "bonds_at_the_saddle": "Cl–H 1.40 Å", "log10_prefactor": 13.5}, {"step": "HCl* → HCl(g)", "times": "2", "rev-vdW-DF2": [0.28, 0.28, 11.5, 11.9, 12.1], "r²SCAN+rVV10": [0.29, 0.29, 11.3, 11.7, 12.0], "optB88-vdW": [0.31, 0.31, 11.2, 11.6, 11.9], "RPBE": [-0.04, 0.0, 13.0, 13.1, 13.1], "log10_prefactor": 14.3}, {"step": "C* + O* → CO*", "times": "2", "values": "as above"}, {"step": "CO* → CO(g)", "times": "2", "values": "as above"}, {"step": "2 H* → H2*", "values": "as above"}, {"step": "H2* → H2(g)", "values": "as above"}]}]}, "competing_reactions": {"fastest_steps_of_each_reactant_and_ligand": {"Ni(acac)2*": [{"step": "Ni(acac)2* → Ni(acac)* + acac*", "values": "as above"}, {"step": "Ni(acac)2* → Ni(CH3C(O)CHC(CH2)O)(acac)* + H*", "note": "Its top is the highest of several saddles.", "rev-vdW-DF2": [-1.86, 0.47, 9.0, 9.6, 10.0], "r²SCAN+rVV10": [-2.04, 0.49, 8.8, 9.4, 9.8], "optB88-vdW": [-1.75, 0.64, 7.1, 8.0, 8.6], "RPBE": [-1.66, 0.74, 6.0, 7.1, 7.9], "bonds_at_the_saddle": "C–H 1.60 Å", "log10_prefactor": 13.6}, {"step": "Ni(acac)2* + H* → Ni(acac)* + Hacac*", "note": "Its top isn't a converged saddle, but is held where a learned potential's was.", "rev-vdW-DF2": [-1.57, 0.71, 4.4, 5.8, 6.7], "r²SCAN+rVV10": [-1.61, 1.01, 1.2, 3.1, 4.4], "optB88-vdW": [-1.23, 0.87, 2.7, 4.3, 5.5], "RPBE": [-1.19, 0.7, 4.5, 5.8, 6.8], "log10_prefactor": 12.0}, {"step": "Ni(acac)2* → Ni(acac)2(g)", "rev-vdW-DF2": [2.47, 2.47, -6.0, -1.5, 1.7], "r²SCAN+rVV10": [2.86, 2.86, -10.2, -4.9, -1.3], "optB88-vdW": [2.65, 2.65, -8.0, -3.1, 0.3], "RPBE": [0.01, 0.01, 13.0, 13.1, 13.1], "log10_prefactor": 20.2}], "SiH2Cl2*": [{"step": "SiH2Cl2* → SiH2Cl2(g)", "rev-vdW-DF2": [0.4, 0.4, 12.0, 12.5, 12.9], "r²SCAN+rVV10": [0.42, 0.42, 11.8, 12.3, 12.7], "optB88-vdW": [0.49, 0.49, 11.0, 11.7, 12.2], "RPBE": [-0.21, 0.0, 13.0, 13.1, 13.1], "log10_prefactor": 16.0}, {"step": "SiH2Cl2* → SiHCl2* + H*", "values": "as above"}, {"step": "SiH2Cl2* → SiH2Cl* + Cl*", "note": "In DFT further bonds parted beyond its top.", "rev-vdW-DF2": [-1.33, 0.32, 8.8, 9.3, 9.7], "r²SCAN+rVV10": [-1.51, 0.27, 9.3, 9.8, 10.1], "optB88-vdW": [-1.31, 0.41, 7.9, 8.6, 9.1], "RPBE": [-1.21, 0.51, 6.8, 7.7, 8.3], "bonds_at_the_saddle": "Si–Cl 2.07 Å", "log10_prefactor": 12.2}], "acac*": [{"step": "acac* → CH3C(CH)O* + CH3CO*", "values": "as above"}, {"step": "acac* → CH3C(O)CHC(CH2)O* + H*", "rev-vdW-DF2": [-0.23, 0.78, 5.7, 6.9, 7.7], "r²SCAN+rVV10": [-0.35, 0.81, 5.3, 6.6, 7.4], "optB88-vdW": [-0.24, 0.78, 5.7, 6.9, 7.7], "RPBE": [-0.14, 0.84, 5.0, 6.3, 7.2], "bonds_at_the_saddle": "C–H 1.50 Å", "log10_prefactor": 13.7}]}, "the_precursor_alone": {"about": "One dose and purge of the precursor on the clean face at 400 °C, in rev-vdW-DF2's simulation.", "gases_given_off_less_taken_up_per_nm2": {"H2(g)": 3.7, "Ni(acac)2(g)": -1.1, "CH3CCH(g)": 0.14, "CO(g)": 0.064, "C2H2(g)": 0.034, "CH2CCHCCH(g)": 0.0064}, "left_on_each_nm2": {"O*": 4.2, "Si*": 2.6, "Ni*": 1.3, "CHCCH*": 1.1, "CH2CCHCCH*": 0.74, "CH2CCC*": 0.7}, "one_of_its_routes": "Ni(acac)2(g) → Ni* + 2 CH2CCHCCH* + 3 H2(g) + 4 O*", "steps": [{"step": "Ni(acac)2(g) → Ni(acac)2*", "values": "as above"}, {"step": "Ni(acac)2* → Ni(acac)* + acac*", "values": "as above"}, {"step": "Ni(acac)* → Ni* + acac*", "values": "as above"}, {"step": "acac* → CH3C(O)CHC(CH2)O* + H*", "times": "2", "values": "as above"}, {"step": "CH3C(O)CHC(CH2)O* → CH3CCHC(CH2)O* + O*", "times": "2", "rev-vdW-DF2": [-0.69, 0.74, 5.6, 7.0, 7.9], "r²SCAN+rVV10": [-0.77, 0.78, 5.2, 6.6, 7.6], "optB88-vdW": [-0.7, 0.73, 5.7, 7.0, 8.0], "RPBE": [-0.58, 0.93, 3.7, 5.4, 6.6], "bonds_at_the_saddle": "C–O 1.95 Å", "log10_prefactor": 13.5}, {"step": "CH3CCHC(CH2)O* → CH3CCHCCH2* + O*", "times": "2", "rev-vdW-DF2": [-1.31, 1.13, 2.2, 4.2, 5.7], "r²SCAN+rVV10": [-1.45, 1.21, 1.4, 3.5, 5.1], "optB88-vdW": [-1.34, 1.05, 3.1, 5.0, 6.3], "RPBE": [-1.36, 0.94, 4.2, 5.9, 7.1], "bonds_at_the_saddle": "C–O 2.30 Å", "log10_prefactor": 14.2}, {"step": "CH3CCHCCH2* → CH2CCHCCH2* + H*", "times": "2", "rev-vdW-DF2": [-0.06, 1.06, 2.8, 4.5, 5.7], "r²SCAN+rVV10": [-0.21, 1.08, 2.5, 4.3, 5.6], "optB88-vdW": [-0.03, 1.07, 2.7, 4.4, 5.7], "RPBE": [0.04, 1.22, 1.2, 3.2, 4.6], "bonds_at_the_saddle": "C–H 1.62 Å", "log10_prefactor": 13.9}, {"step": "CH2CCHCCH2* → CH2CCHCCH* + H*", "times": "2", "rev-vdW-DF2": [-0.17, 1.27, 0.5, 2.7, 4.2], "r²SCAN+rVV10": [-0.23, 1.29, 0.3, 2.5, 4.0], "optB88-vdW": [-0.24, 1.28, 0.3, 2.5, 4.1], "RPBE": [-0.19, 1.38, -0.7, 1.7, 3.4], "bonds_at_the_saddle": "C–H 1.66 Å", "log10_prefactor": 13.8}, {"step": "2 H* → H2*", "times": "3", "values": "as above"}, {"step": "H2* → H2(g)", "times": "3", "values": "as above"}]}, "by_thermodynamics": {"about": "Each reactant's most favourable overall reaction by itself or with the film, whatever its rate, among the calculated solids and this network's gases, by rev-vdW-DF2's free energy at 300 °C.", "Ni(acac)2": {"reaction": "25 NiSi(s) + Ni(acac)2(g) → 13 Ni2Si(s) + 2 SiO2(s) + 10 SiC(s) + 7 H2(g)", "electronic energy, and free energy at 200, 300 and 400 °C with each gas at 1 bar, in eV": {"rev-vdW-DF2": [-10.33, -14.33, -14.87, -15.39], "r²SCAN+rVV10": [-12.26, -16.26, -16.8, -17.32], "optB88-vdW": [-11.49, -15.49, -16.03, -16.55], "RPBE": [-6.59, -10.59, -11.13, -11.65]}, "agreement": "The functionals agree on the sign at 300 °C, where they differ by up to 5.67 eV, or 39% of its mean size."}, "SiH2Cl2": {"reaction": "1/2 NiSi(s) + SiH2Cl2(g) → 1/2 NiSi2(s) + 1/2 SiCl4(g) + H2(g)", "electronic energy, and free energy at 200, 300 and 400 °C with each gas at 1 bar, in eV": {"rev-vdW-DF2": [-0.1, -0.29, -0.32, -0.35], "r²SCAN+rVV10": [-0.14, -0.33, -0.36, -0.39], "optB88-vdW": [-0.02, -0.21, -0.24, -0.28], "RPBE": [0.04, -0.15, -0.18, -0.21]}, "agreement": "The functionals agree on the sign at 300 °C, where they differ by up to 0.18 eV, or 65% of its mean size."}}, "decomposition_in_the_gas": {"method": "Single points in Gaussian bases in our DFT code, on PBE0-D3(BJ) structures, for the single steps that a search with the learned potential OrbMol-v2 found likeliest. Saddles have transition-state theory's rates, and bonds that break without one a ceiling, from rejoining at every collision. The rates are for 10 Pa of the vapour in 100 Pa of N2, and are forward ones alone, so less is lost where the products rejoin. Surfaces, chains and routes of several steps aren't counted, and can be far faster. Against 5 measured rates of silanes' and aluminium alkyls' eliminations at high pressure, the rates were off by a mean factor of 18.1 in ωB97M-V, 19.8 in PBE0-D3(BJ) and 86.0 in r²SCAN-D4. As free-energy barriers, in ωB97M-V, 8 differences between them of over 0.2 eV (0.68 on average) were 29% off, and 100% had the right sign. So ωB97M-V missed our pass mark (tenfold, with differences under 50% off and 85% right in sign). No transition metal's rate was checked, nor the slowing at low pressure. These rates aren't in the simulation.", "Ni(acac)2": {"fastest_at_400_°C": "Ni(acac)2 → Ni(acac)(CH3) + CH3C(O)CHCO", "doubts": ["Some of these results are doubtful; see the notes after them."], "log10 of a ceiling on the calculated channels' forward rate per second at 200, 300 and 400 °C": {"ωB97M-V": [-10.2, -6.0, -3.0], "PBE0-D3(BJ)": [-9.4, -5.3, -2.4], "r²SCAN-D4": [-10.0, -4.3, -0.3], "ωB97M(2)": [-12.4, -6.2, -1.9], "CCSD(T)": [-10.5, -4.7, -0.6]}, "notes_on_the_results": {"doubts": ["The fastest channel, Ni(acac)2 → Ni(acac)(CH3) + CH3C(O)CHCO, needs a change of spin, so its real rate may be lower by many powers of ten.", "ωB97M-V's barrier of Ni(acac)2 → Ni(acac)(CH3) + CH3C(O)CHCO is 31 kJ/mol above CCSD(T)'s 192 (both electronic), so the main value is unsure."]}}, "SiH2Cl2": {"fastest_at_400_°C": "SiH2Cl2 → SiHCl + HCl", "log10 of the calculated channels' forward rate per second at 200, 300 and 400 °C": {"ωB97M-V": [-18.9, -13.3, -9.4], "PBE0-D3(BJ)": [-17.4, -12.1, -8.4], "r²SCAN-D4": [-18.2, -12.7, -8.9], "ωB97M(2)": [-19.7, -14.0, -10.0], "CCSD(T)": [-19.3, -13.6, -9.7]}}}}, "simulated_growth": {"about": "Simulated every 25 °C. Growth is the metal's atoms a nm² in the last cycle, and counts from 0.15. It's unlimited, as in chemical vapour deposition, if it's over 30 or if a dose of the precursor by itself still deposits over a quarter as much after 200 to 1,900 s of it, on the shared steps, which lack any traps or routes that this cycle's add. That deposit may then still be changing, by tenfold or more. What one reactant deposits otherwise is named at about that share, and etching is a net loss of the metal. Such rates assume an endless supply of gas. Self-limited growth needn't be saturated, since the cycle may clear the residues that stop a reactant by itself. A window is where growth is self-limited, the metal's share of the deposit is within 9 at.% of the film's, the precursor doesn't go on depositing with its residues, and no foreign solid is named. One is named only if it's favoured at the end of every dose (in unlimited growth, of the precursor's), among the elements and the incomplete set of compounds, nearly all binary, that were calculated. The face also has to hold over one atom a nm² of each of its foreign elements, even if only in whole ligands, so a solid may be favoured within a window too. Of several, the one that gains most for each of its atoms is named, though another may be more stable. All four functionals put every checked deposition from a halide, a carbonyl or RuO4 too far uphill, by about half of its enthalpy's mean size, so a lack of growth, or etching, may be false even where they agree.", "doubt": "Any metal from the precursor by itself grows at this compound face's rates, though it would soon cover the face, so such growth may be false. The precursor's carbon has no sink in the model's main runs, so any that stays shuts the face, and limits the growth by assumption. A lack of deposition by the precursor alone, or a window's upper end, is therefore no sign that it's stable. In the other limit, if its carbon can also become graphite with no barrier, which may be too easy, the precursor alone still stops up to 650 °C in rev-vdW-DF2. Other residues, or fragments that don't reach bare C, can still shut the face, so that is no sign of stability either. Near or below the simulated amounts of O*, DFT's layers rebuild the face or react, so their saturation is unsure, and a real face may go on reacting.", "rev-vdW-DF2": {"outcomes": {"50 to 125 °C": "no growth of NiSi, with solid SiO2 favoured", "150 to 300 °C": "no growth of NiSi, with solid C favoured", "325 to 400 °C": "no growth of NiSi, with solid SiO2 favoured", "425 to 450 °C": "no growth of NiSi, with solid C favoured", "475 to 650 °C": "self-limited growth, with solid C favoured"}, "°C": [100, 150, 200, 250, 300, 350, 400], "Ni in a cycle": [0, 0, 0, 0, 0, 0.0072, 0.0075], "Si in a cycle": [0, 0, 0, 0, 0, 0.0081, 0.037], "Ni from the precursor alone, with no sink for its carbon": [0, 0, 0, 0, 0, 0, 0], "Ni from the precursor alone, if its residues can form solids, and its carbon graphite, with no barrier": [0, 0, 0, 0, 0, 0, 0.0056], "still_changing_in_the_last_cycle": "375 °C", "C left in broken ligands by its first dose": [24, 17, 12, 12, 10, 10, 10], "at_400_°C_where_the_cycles_give_no_growth": {"left_on_each_nm2": {"O*": 8.2, "Si*": 2.6, "CH2CCC*": 1.9}, "most_limiting_step": "The face is still slowly filling with C and O, of which the doses remove less than they bring."}}, "r²SCAN+rVV10": {"outcomes": {"50 to 175 °C": "no growth of NiSi, with solid SiO2 favoured", "200 to 400 °C": "no growth of NiSi, with solid C favoured", "425 to 525 °C": "no growth of NiSi, with solid SiO2 favoured", "550 to 575 °C": "self-limited growth, off the film's composition, with solid C favoured", "600 to 650 °C": "self-limited growth, with solid C favoured"}, "°C": [100, 150, 200, 250, 300, 350, 400], "Ni in a cycle": [0, 0, 0, 0, 0, 0, 0], "Si in a cycle": [0, 0, 0, 0, 0, 0, 0.026], "Ni from the precursor alone, with no sink for its carbon": [0, 0, 0, 0, 0, 0, 0], "Ni from the precursor alone, if its residues can form solids, and its carbon graphite, with no barrier": [0, 0, 0, 0, 0, 0, 0], "still_changing_in_the_last_cycle": "450 and 500 °C", "C left in broken ligands by its first dose": [25, 25, 15, 16, 17, 14, 12], "at_400_°C_where_the_cycles_give_no_growth": {"left_on_each_nm2": {"O*": 9.1, "Cl*": 3.2, "CH2CCC*": 1.6, "SiCl*": 0.47}, "most_limiting_step": "The face is still slowly filling with O, of which the doses remove less than they bring."}}, "optB88-vdW": {"outcomes": {"50 to 125 °C": "no growth of NiSi, with solid SiO2 favoured", "150 to 300 °C": "no growth of NiSi, with solid C favoured", "325 to 425 °C": "no growth of NiSi, with solid SiO2 favoured", "450 °C": "no growth of NiSi, with solid C favoured", "475 to 575 °C": "self-limited growth, with solid C favoured", "600 to 625 °C": "self-limited growth, with solid C favoured; a dose converts or removes nearly all of the main solid within reach, so the amounts may depend on that assumed depth", "650 °C": "unlimited growth, with solid C favoured; a dose converts or removes nearly all of the main solid within reach, so the amounts may depend on that assumed depth; the precursor by itself deposits more if its residues can form Ni3C (which is unstable to its elements at 300 °C, and so stands for an impure film)"}, "°C": [100, 150, 200, 250, 300, 350, 400], "Ni in a cycle": [0, 0, 0, 0, 0, 0, 0], "Si in a cycle": [0, 0, 0, 0, 0, 0, 0], "Ni from the precursor alone, with no sink for its carbon": [0, 0, 0.0075, 0, 0.0056, 0, 0], "Ni from the precursor alone, if its residues can form solids, and its carbon graphite, with no barrier": [0, 0, 0.01, 0, 0.0055, 0, 0], "still_changing_in_the_last_cycle": "325 °C", "C left in broken ligands by its first dose": [25, 15, 17, 16, 12, 11, 11], "at_400_°C_where_the_cycles_give_no_growth": {"left_on_each_nm2": {"O*": 8.8, "Si*": 2.3, "CH2CCC*": 1.8, "Cl*": 0.33}, "most_limiting_step": "None was confirmed. Making SiCl* + H* → HCl* + Si* ten times faster both ways raises the growth a few cycles later from 0.0034 to 0.0072, the most of 3 tried that pile up no residue, but that gain fades. Over the last 20 of 200 more cycles the mean growth is 0.00095 with that haste, and 0.00093 without. No other step was followed so long."}}, "RPBE": {"outcomes": {"50 to 650 °C": "no growth of NiSi"}, "°C": [100, 150, 200, 250, 300, 350, 400], "Ni in a cycle": [0, 0, 0, 0, 0, 0, 0], "Si in a cycle": [0, 0, 0, 0, 0, 0, 0], "Ni from the precursor alone, with no sink for its carbon": [0, 0, 0, 0, 0, 0, 0], "Ni from the precursor alone, if its residues can form solids, and its carbon graphite, with no barrier": [0, 0, 0, 0, 0, 0, 0], "C left in broken ligands by its first dose": [0, 0, 0, 0, 0, 0, 0], "at_400_°C_where_the_cycles_give_no_growth": {"left_on_each_nm2": {"Si*": 2.6, "Ni*": 2.1}, "most_limiting_step": "Ni(acac)2* → Ni(acac)* + acac*, in the dose and purge of Ni(acac)2. Its barrier on the bare face is 0.22 eV. Made ten times faster both ways, it raises the growth a few cycles later from 1.9e-05 to 0.00018, the most of 34 tried that pile up no residue. Over the last 20 of 200 more cycles the mean growth is 0.00014 with that haste, and 1.8e-05 without."}}, "rev-vdW-DF2, if every adsorbate crowds every other": {"50 to 150 °C": "no growth of NiSi, with solid SiO2 favoured", "175 to 275 °C": "no growth of NiSi, with solid C favoured", "300 to 450 °C": "no growth of NiSi, with solid SiO2 favoured", "475 °C": "self-limited growth, off the film's composition, with solid C favoured", "500 °C": "self-limited growth, off the film's composition, with solid SiO2 favoured", "525 °C": "self-limited growth, off the film's composition", "550 °C": "self-limited growth; the precursor by itself deposits more if its residues can form Ni3C (which is unstable to its elements at 300 °C, and so stands for an impure film)", "575 °C": "unlimited growth, with solid C favoured; the precursor by itself deposits more if its residues can form Ni3C (which is unstable to its elements at 300 °C, and so stands for an impure film)", "600 to 625 °C": "unlimited growth, off the film's composition, with solid C favoured; the precursor by itself deposits more if its residues can form Ni3C (which is unstable to its elements at 300 °C, and so stands for an impure film)", "650 °C": "unlimited growth, off the film's composition, with solid C favoured; a dose converts or removes nearly all of the main solid within reach, so the amounts may depend on that assumed depth; the precursor by itself deposits more if its residues can form Ni3C (which is unstable to its elements at 300 °C, and so stands for an impure film)"}, "rev-vdW-DF2, if a metal atom can join or leave the film with one halogen, as at a kink": {"50 to 125 °C": "no growth of NiSi, with solid SiO2 favoured", "150 to 300 °C": "no growth of NiSi, with solid C favoured", "325 to 400 °C": "no growth of NiSi, with solid SiO2 favoured", "425 to 450 °C": "no growth of NiSi, with solid C favoured", "475 to 650 °C": "self-limited growth, with solid C favoured"}}, "one_simulated_cycle": {"about": "Cycle 58 of rev-vdW-DF2's simulation at 475 °C, on each nm². Only the largest amounts are given.", "doses": [{"dose": "Ni(acac)2", "gases_given_off_less_taken_up": {"CO(g)": 0.6, "H2(g)": 0.52, "Ni(acac)2(g)": -0.25, "C2H2(g)": 0.086, "CH3CCH(g)": 0.071, "SiCl2(g)": 0.0076, "CH2CCHCCH(g)": 0.0054}, "left_after_its_purge": {"Si*": 2.5, "CH2CCC*": 2.5, "C2*": 0.92, "CHCCH*": 0.57, "O*": 0.47, "Ni*": 0.4}, "change_in_solids": {"NiSi(s)": -0.12, "Ni3Si2(s)": 0.052, "Ni2Si(s)": 0.025}}, {"dose": "SiH2Cl2", "gases_given_off_less_taken_up": {"H2(g)": 41, "SiH2Cl2(g)": -41, "SiCl2(g)": 41, "C2H2(g)": 0.55, "HCl(g)": 0.49, "CO(g)": 0.4}, "left_after_its_purge": {"Si*": 2.5, "C2*": 1.9, "CH2CCC*": 1.8, "CHCCH*": 0.32, "Ni*": 0.23, "C*": 0.16}, "change_in_solids": {"NiSi(s)": 0.36, "Ni3Si2(s)": -0.05, "Ni2Si(s)": -0.024}}]}, "simulated_window_up_to_400_°C": {"rev-vdW-DF2": "none", "r²SCAN+rVV10": "none", "optB88-vdW": "none", "RPBE": "none", "agreement": "No functional has one.", "rev-vdW-DF2, if every adsorbate crowds every other": "none", "rev-vdW-DF2, if a metal atom can join or leave the film with one halogen, as at a kink": "none"}}